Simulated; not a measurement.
{"material": "amorphous Ge₄₅Te₃₉Se₁₆", "family": "selector and phase-change alloys", "design": {"base": "Ge", "second": "Se", "second_percent": 16, "third": "Te", "third_percent": 39, "fourth": null, "fourth_percent": 0}, "nominal_atomic_percent": {"Ge": 45.0, "Se": 16.0, "Te": 39.0}, "method": "One cell of this glass, which learned potentials quenched from the melt and DFT then relaxed. One cell's values scatter about the glass's. The melts were cooled under a load, which was chosen to bring six trial glasses near their measured densities. So fast a quench leaves more disorder than a real glass has, and the composition may really crystallise or unmix. The cells were relaxed in r²SCAN+rVV10 at one k-point, without spin, first by VASP and then more tightly by our DFT code, which moved this cell's atoms by up to 0.06 Å. The density, the neighbours, the spectrum and HSE06's levels are our DFT code's, of the cells as it left them. The moduli, the formation energy and any dielectric constant are VASP's, of the cells as VASP had left them. A cell counts as relaxed if no force is over 0.15 eV/Å. A learned potential proposes how the ions follow a strain or a field, and directions in which it slides are pinned. That can leave one cell's modulus a fifth too high. The moduli are Voigt's averages, an upper bound. Neighbours are counted within 0.4 Å of the sum of their covalent radii but not across four-membered rings, and their means are over the atoms. The mean bond length averages each kind of bond's median. The formation energy is from the elements' crystals and molecules, whose runs had their own cutoff and k-meshes, with no correction. The electrons' responses are plain r²SCAN's. The spectrum is our DFT code's, of independent electrons on a 2×2×2 mesh, with the empty bands raised by HSE06's shift. Tauc's line is fitted where α is 100,000 to 400,000 per cm. The index is at 1550 nm, from that spectrum alone. The index leaves out the defects' absorption, below the Tauc gap or under 0.25 eV in r²SCAN. A nearly gapless cell's index can be a fifth from the others'. In plain r²SCAN this cell's gap is 0.30 eV at Γ, but 0.04 eV on the spectrum's mesh, so a gap at Γ overstates its band gap.", "check_against_measurements": {"summary": "Against measurements on chalcogenide films and glasses, this method's mean error, and its root-mean-square error in a change, were: density 3% low and 4% (32 cases, and 1 with no value); Young's modulus 14% low and 20% (32 cases); index 7% high and 11% (18 cases); dielectric constant κ 4% high and 24% (8 cases, and 2 with no value); Tauc gap 22% low and 29% (27 cases). Over amorphous materials of all sorts, they were 1% high and 2% for 50 bond lengths, and 1% high and 13% for 53 coordination numbers. Between like materials the Tauc gap did no better than predicting no change. There were too few cases to judge dielectric constant κ. No formation energy or thermal conductivity was compared. The check didn't have our DFT code's relaxation, spectra and levels, so the errors with those are untested.", "properties": {"density": {"bar": "met", "least_change_taken_as_resolved": "10%"}, "Young's modulus": {"bar": "missed, with an error in a change of 20%, against a bar of 13% and 44% for predicting no change", "least_change_taken_as_resolved": "22%"}, "refractive index": {"bar": "missed, with an error in a change of 11%, against a bar of 3.5% and 22% for predicting no change", "least_change_taken_as_resolved": "13%"}, "mean bond length": {"bar": "missed, with an error in a change of 2.7% among films, against a bar of 2% and 22% for predicting no change", "least_change_taken_as_resolved": "4%"}, "mean coordination number": {"bar": "missed, with an error in a change of 13% (15% among films), against a bar of 10% and 69% for predicting no change", "least_change_taken_as_resolved": "17%"}}, "failed": {"Tauc gap, between like materials": "an error in a change of 29%, against a bar of 9% and 24% for predicting no change"}}, "atoms_in_the_cell": {"Ge": 45, "Se": 16, "Te": 39}, "density_g_per_cm3": 5.437, "youngs_modulus_gpa": null, "mean_coordination": 2.92, "mean_bond_length_angstrom": 2.649, "formation_energy_ev_per_atom": -0.003, "refractive_index": 4.375, "bulk_modulus_gpa": null, "shear_modulus_gpa": null, "hse06_gap_between_levels_at_gamma_ev": 0.411, "failures": ["It gave no response to a field. As VASP had left it, its gap in r²SCAN is under 0.25 eV, which is too narrow for a finite field."], "structure_from_the_learned_potential": {"cubic_cell_side_angstrom": 14.283, "positions_angstrom": {"Ge": [[3.051, 11.228, 5.569], [7.4, 11.507, 0.746], [8.131, 3.564, 7.248], [13.424, 4.514, 8.111], [12.609, 6.563, 13.676], [1.345, 0.282, 10.152], [5.65, 9.56, 11.711], [5.085, 0.109, 4.751], [5.154, 3.085, 4.599], [5.946, 9.811, 1.945], [14.103, 13.15, 11.844], [0.304, 1.07, 1.609], [7.369, 7.82, 11.147], [10.856, 11.134, 6.695], [10.504, 13.44, 9.598], [6.773, 13.158, 11.35], [14.125, 9.291, 12.082], [3.363, 12.899, 2.406], [4.361, 1.525, 11.895], [12.426, 12.27, 0.881], [11.104, 10.048, 0.235], [2.765, 2.911, 13.31], [12.543, 13.792, 4.582], [2.139, 6.506, 11.97], [0.426, 7.29, 6.313], [10.256, 1.871, 2.117], [11.384, 3.228, 8.652], [1.615, 14.249, 7.464], [3.714, 6.177, 5.251], [7.312, 6.316, 3.158], [13.197, 2.979, 12.741], [2.29, 13.773, 4.557], [0.095, 8.848, 2.935], [7.976, 2.8, 11.418], [3.833, 8.216, 8.905], [7.959, 7.242, 0.739], [0.536, 5.896, 9.863], [8.384, 3.004, 3.272], [13.5, 11.245, 7.666], [4.018, 1.728, 1.338], [11.346, 7.367, 8.363], [2.763, 4.446, 6.827], [7.359, 8.18, 6.533], [7.69, 10.075, 8.221], [10.033, 0.585, 13.228]], "Se": [[2.853, 5.588, 8.907], [5.753, 11.559, 13.109], [8.817, 12.142, 7.73], [4.331, 2.692, 6.937], [12.453, 5.986, 6.484], [5.603, 7.9, 0.543], [8.732, 9.552, 14.116], [3.633, 13.914, 10.631], [12.567, 14.223, 13.516], [5.514, 14.014, 2.293], [11.717, 8.586, 12.617], [9.612, 14.047, 1.29], [12.504, 5.209, 11.76], [14.076, 9.404, 5.337], [5.998, 5.439, 5.348], [7.278, 1.695, 5.033]], "Te": [[2.554, 13.984, 0.16], [9.377, 12.554, 11.948], [10.204, 8.58, 6.165], [3.09, 9.025, 11.901], [0.164, 12.581, 3.336], [9.59, 5.041, 9.191], [10.445, 12.337, 4.328], [4.195, 8.595, 6.157], [10.603, 3.397, 0.037], [11.212, 5.919, 1.511], [0.579, 3.071, 6.546], [0.01, 8.355, 8.934], [0.377, 11.32, 13.809], [8.276, 5.98, 12.693], [1.234, 2.818, 11.015], [0.29, 6.125, 3.404], [12.447, 1.978, 3.582], [5.413, 10.769, 9.359], [7.629, 9.106, 3.862], [13.166, 14.008, 7.137], [9.267, 9.25, 10.147], [2.976, 6.161, 2.78], [3.418, 10.281, 2.383], [11.618, 8.754, 2.492], [5.53, 3.349, 10.309], [10.217, 1.904, 6.776], [6.633, 3.81, 1.6], [7.298, 1.53, 9.046], [2.154, 1.95, 3.437], [5.65, 12.062, 5.825], [0.768, 7.474, 14.081], [11.739, 1.564, 10.604], [6.216, 6.759, 9.09], [0.573, 3.674, 0.612], [6.636, 0.931, 13.187], [2.029, 11.653, 8.166], [12.551, 11.63, 10.284], [9.44, 5.14, 4.377], [4.162, 5.135, 12.937]]}}, "structure_relaxed_by_dft": {"cubic_cell_side_angstrom": 14.267, "positions_angstrom": {"Ge": [[2.836, 10.854, 5.418], [7.447, 11.415, 0.835], [8.076, 3.265, 7.189], [13.325, 4.497, 8.075], [12.533, 6.575, 13.697], [1.423, 0.301, 10.094], [5.664, 9.52, 11.793], [4.944, 14.137, 4.78], [5.156, 3.109, 4.578], [5.956, 9.745, 2.038], [14.18, 13.175, 11.97], [0.214, 1.236, 1.618], [7.379, 7.793, 11.147], [10.836, 11.609, 6.892], [10.511, 13.406, 9.684], [6.767, 13.084, 11.454], [14.053, 9.338, 12.072], [3.355, 12.843, 2.321], [4.462, 1.627, 11.863], [12.361, 12.273, 0.958], [11.036, 10.094, 0.225], [2.769, 2.933, 13.302], [12.533, 13.888, 4.628], [2.107, 6.537, 11.905], [0.442, 7.226, 6.252], [10.24, 1.875, 2.167], [11.286, 3.216, 8.704], [1.833, 14.185, 7.274], [3.626, 6.133, 5.22], [7.145, 6.244, 3.249], [13.101, 3.097, 12.766], [2.246, 13.823, 4.494], [0.097, 8.788, 2.814], [8.223, 2.838, 11.054], [3.917, 8.416, 8.814], [7.939, 7.126, 0.805], [0.581, 5.818, 9.784], [8.33, 2.97, 3.29], [13.64, 11.28, 7.709], [4.064, 1.656, 1.214], [11.457, 7.437, 8.42], [2.722, 4.364, 6.768], [7.917, 8.141, 6.565], [7.728, 10.095, 8.208], [9.966, 0.648, 13.25]], "Se": [[2.823, 5.595, 8.792], [5.726, 11.491, 13.222], [8.658, 12.299, 7.9], [4.257, 2.573, 6.876], [12.367, 6.023, 6.437], [5.58, 7.821, 0.637], [8.681, 9.442, 14.16], [3.743, 14.018, 10.532], [12.541, 14.189, 13.585], [5.508, 13.946, 2.323], [11.681, 8.601, 12.601], [9.566, 14.045, 1.309], [12.461, 5.248, 11.716], [14.252, 9.411, 5.248], [5.931, 5.387, 5.482], [7.183, 1.647, 5.02]], "Te": [[2.512, 13.961, 0.086], [9.422, 12.544, 12.047], [10.559, 8.983, 6.312], [3.057, 9.028, 11.682], [0.078, 12.659, 3.243], [9.371, 4.871, 9.259], [10.306, 12.621, 4.468], [4.298, 8.562, 5.971], [10.511, 3.477, 0.089], [11.116, 5.977, 1.637], [0.502, 3.043, 6.504], [14.142, 8.295, 8.855], [0.333, 11.251, 13.902], [8.291, 5.944, 12.677], [1.213, 2.807, 11.062], [0.224, 6.027, 3.304], [12.47, 2.105, 3.634], [5.447, 10.752, 9.391], [7.786, 8.948, 3.886], [13.33, 14.026, 7.149], [9.257, 9.302, 10.181], [2.965, 6.051, 2.704], [3.372, 10.203, 2.32], [11.615, 8.857, 2.526], [5.665, 3.306, 10.136], [10.291, 1.816, 6.786], [6.593, 3.734, 1.578], [7.226, 1.274, 8.977], [2.211, 2.003, 3.349], [5.553, 11.794, 5.668], [0.76, 7.455, 14.011], [11.792, 1.585, 10.664], [6.125, 6.787, 9.129], [0.295, 3.867, 0.703], [6.611, 0.868, 13.198], [2.079, 11.604, 8.059], [12.637, 11.646, 10.289], [9.358, 5.133, 4.376], [4.156, 5.181, 12.743]]}}, "structure_as_vasp_had_left_it": {"cubic_cell_side_angstrom": 14.284, "positions_angstrom": {"Ge": [[2.874, 10.899, 5.437], [7.46, 11.451, 0.832], [8.08, 3.268, 7.201], [13.335, 4.498, 8.074], [12.566, 6.584, 13.727], [1.416, 0.306, 10.106], [5.681, 9.531, 11.816], [4.948, 14.173, 4.788], [5.149, 3.123, 4.575], [5.963, 9.77, 2.023], [14.184, 13.194, 11.976], [0.223, 1.219, 1.612], [7.396, 7.796, 11.162], [10.87, 11.581, 6.87], [10.526, 13.429, 9.689], [6.761, 13.112, 11.461], [14.08, 9.349, 12.081], [3.358, 12.864, 2.33], [4.459, 1.628, 11.88], [12.378, 12.29, 0.958], [11.054, 10.112, 0.217], [2.766, 2.946, 13.312], [12.548, 13.895, 4.631], [2.115, 6.543, 11.934], [0.428, 7.24, 6.265], [10.25, 1.869, 2.17], [11.303, 3.206, 8.707], [1.831, 14.196, 7.306], [3.628, 6.15, 5.227], [7.149, 6.246, 3.241], [13.128, 3.106, 12.776], [2.244, 13.841, 4.508], [0.095, 8.799, 2.822], [8.23, 2.84, 11.073], [3.93, 8.426, 8.829], [7.957, 7.154, 0.8], [0.569, 5.811, 9.805], [8.33, 2.964, 3.287], [13.664, 11.255, 7.722], [4.071, 1.664, 1.216], [11.442, 7.413, 8.415], [2.72, 4.381, 6.78], [7.882, 8.158, 6.572], [7.749, 10.105, 8.227], [9.973, 0.66, 13.256]], "Se": [[2.821, 5.622, 8.802], [5.73, 11.511, 13.237], [8.708, 12.299, 7.909], [4.263, 2.594, 6.888], [12.375, 6.009, 6.423], [5.592, 7.842, 0.617], [8.695, 9.471, 14.167], [3.738, 14.034, 10.547], [12.556, 14.209, 13.603], [5.513, 13.974, 2.325], [11.705, 8.606, 12.621], [9.573, 14.057, 1.304], [12.48, 5.262, 11.736], [14.24, 9.424, 5.262], [5.938, 5.4, 5.478], [7.178, 1.653, 5.029]], "Te": [[2.512, 13.979, 0.088], [9.424, 12.567, 12.05], [10.546, 8.957, 6.297], [3.072, 9.033, 11.687], [0.081, 12.675, 3.234], [9.388, 4.867, 9.277], [10.319, 12.626, 4.456], [4.312, 8.578, 5.98], [10.541, 3.479, 0.098], [11.135, 5.988, 1.651], [0.512, 3.03, 6.521], [14.123, 8.296, 8.871], [0.342, 11.272, 13.911], [8.313, 5.947, 12.698], [1.218, 2.824, 11.06], [0.226, 6.027, 3.314], [12.479, 2.098, 3.641], [5.466, 10.771, 9.411], [7.777, 8.954, 3.88], [13.342, 14.016, 7.159], [9.285, 9.297, 10.194], [2.972, 6.076, 2.707], [3.378, 10.22, 2.326], [11.625, 8.878, 2.525], [5.665, 3.312, 10.154], [10.291, 1.803, 6.796], [6.577, 3.731, 1.586], [7.231, 1.272, 8.992], [2.21, 2.008, 3.357], [5.575, 11.83, 5.688], [0.775, 7.481, 14.046], [11.804, 1.592, 10.688], [6.147, 6.789, 9.132], [0.327, 3.872, 0.702], [6.603, 0.87, 13.229], [2.087, 11.605, 8.087], [12.643, 11.65, 10.302], [9.363, 5.131, 4.372], [4.174, 5.189, 12.779]]}}, "notes_on_the_results": {"why_null": "Values of youngs_modulus_gpa, bulk_modulus_gpa and shear_modulus_gpa that aren't known to be sound are left out."}, "run_times": ["melt and quench on a learned NEP in LAMMPS, and an anneal on PET-MAD-S 1.6, 6 runs (100 atoms): 744 to 961 s each on 4 vCPUs (Intel Xeon).", "r²SCAN+rVV10 relaxation in our DFT code, 5 runs (100 atoms): 87 to 251 s each on 8 vCPUs (AMD EPYC, Intel Xeon).", "r²SCAN optical spectrum and HSE06 levels in our DFT code, 5 runs (100 atoms): 123 to 339 s each on 16 vCPUs (AMD EPYC, Intel Xeon)."]}